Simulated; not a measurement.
{"formula": "Ta4Ni4Ir5", "space_group": "I4/m", "property": "plasma frequency and Fermi velocity", "method": {"name": "r²SCAN", "program": "The DFT code and BoltzTraP2 26.3.1", "known_error": "In our tests on 28 metals, its plasma frequencies missed the measured ones by 13% in the median and were mostly too high, most of all in the magnets Fe and FeSn, at 1.7 and 2.6 times the measured."}, "notes": ["BoltzTraP2 interpolated the bands from 1311 irreducible k-points. The sums over the Fermi surface are at 300 K, without spin–orbit coupling. The plasma frequency is Drude's, unscreened. All electrons are taken to have one mean free path λ, which isn't calculated. Correlations that make electrons heavier are left out.", "These are the figures of the magnetic order that is given, and can change much with that order."], "caution": "The crystal's structure or ground state is in some doubt; see the notes after the results.", "structure": {"cell": {"a": 9.806, "c": 3.856}, "sites": [["Ta", "8h", 0.1297, 0.242, 0], ["Ni", "8h", 0.0791, 0.6064, 0], ["Ir", "2a", 0, 0, 0], ["Ir", "8h", 0.3033, 0.4454, 0]], "relaxed_in": "r²SCAN", "starting_structure": "a calculated one from the Alexandria database"}, "values": {"plasma_frequency_eV": 2.52, "rms_fermi_velocity_1e5_m_per_s": 2.71, "resistivity_times_mean_free_path_1e-16_ohm_m2": 23.1, "lowest_plasma_frequency_eV": 2.08, "highest_plasma_frequency_eV": 3.24, "resistivity_times_mean_free_path_along_best_axis_1e-16_ohm_m2": 14.5, "resistivity_times_mean_free_path_along_worst_axis_1e-16_ohm_m2": 32.9, "spin_polarisation_of_current_percent": -8}, "ground_state": {"method": "r²SCAN", "program": "dft", "energy_above_hull_meV_per_atom": 76, "magnetic_order": "ferromagnetic"}, "notes_on_the_results": {"notes": ["The plasma frequency is 2.08 eV in the ab plane and 3.24 along c, with a root mean square of 2.52.", "The resistivity times λ is 32.9 × 10⁻¹⁶ Ω m² in the ab plane and 14.5 along c, with a harmonic mean of 23.1.", "The mean plasma frequency is 1.71 eV for the majority spin and 1.85 eV for the minority spin, which add in squares. In these sums the two spins have 0.24 and 0.23 states per eV and atom, with root-mean-square velocities of 2.57 and 2.85 × 10⁵ m/s. With one relaxation time, the current's spin polarisation is 8%, in favour of the minority spin.", "The remaining notes are on the crystal's structure and ground state.", "DFT often gives a metal weak moments that the real one lacks, so this one's may not be real."]}, "run_times": {"this_property": ["r²SCAN single point with band energies, 9 runs (13 atoms, 648 k-points, spin-polarised): from 42 s (bands at 56 k-points) to 97 s (bands at 320 k-points) on 16 vCPUs (Intel Xeon), summing to 11 min.", "BoltzTraP2, band interpolation and Boltzmann transport, 4 runs (13 atoms, 15 bands): from 3 s (56 irreducible k-points) to 10 s (1,311 irreducible k-points) on 4 vCPUs (AMD EPYC), summing to 20 s.", "Together these used 3.0 vCPU-hours."]}}